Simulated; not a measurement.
{"formula": "BaCrS2", "space_group": "P4/nmm", "property": "electric field gradients and quadrupole couplings", "method": {"name": "r²SCAN", "program": "dft", "known_error": "In our tests on 74 crystals, none a known magnet or with a U, 83 quadrupole couplings lay typically 10% from the measured ones, but small ones can be far off, and in four salts with nearly degenerate d orbitals Fe's Mössbauer splittings were mostly 1.6 to 3 times too large."}, "notes": ["The gradients are for atoms at rest. Vzz is the tensor's principal value of largest size. A coupling is the size of eQVzz/h, for the isotope's tabulated quadrupole moment Q (Stone, IAEA, INDC(NDS)-0833, 2021). A site's number counts its element's sites in the structure's order.", "The gradients are those of the magnetic state, whose order, uneven filling of the orbitals or slight distortion can give a site a gradient or an asymmetry that the structure's symmetry forbids. Where it makes a site's atoms differ, the largest is given. An NQR line leaves out the hyperfine field of that order, which would split it.", "The remaining notes are on the crystal's structure and ground state.", "r²SCAN can give a metal moments that are too large, or that the real one lacks, and can choose the wrong order.", "r²SCAN puts the magnetic metals Cr, Fe and Co too low in energy beside many of their compounds, so this crystal's energy above the hull may be too high."], "caution": "Some of these results are doubtful; see the notes after them.", "values": {"sites": {"Ba": {"Vzz_1e21_V_per_m2": 2.89, "asymmetry": 0.0, "isotope": "137Ba", "quadrupole_coupling_size_MHz": 16.5, "highest_NQR_line_MHz": 8.26}, "Cr": {"Vzz_1e21_V_per_m2": -3.92, "asymmetry": 0.01, "isotope": "53Cr", "quadrupole_coupling_size_MHz": 14.2, "highest_NQR_line_MHz": 7.11}, "S1": {"Vzz_1e21_V_per_m2": 0.27, "asymmetry": 0.0, "Vzz_axis": "along c", "isotope": "33S", "quadrupole_coupling_size_MHz": 0.461, "highest_NQR_line_MHz": 0.231}, "S2": {"Vzz_1e21_V_per_m2": 1.75, "asymmetry": 0.0, "Vzz_axis": "along c (towards a neighbouring Cr)", "isotope": "33S", "quadrupole_coupling_size_MHz": 2.94, "highest_NQR_line_MHz": 1.47}}}, "structure": {"origin_choice": 2, "cell": {"a": 4.615, "c": 9.147}, "sites": [["Ba", "2c", 0.25, 0.25, 0.3114], ["Cr", "2c", 0.25, 0.25, 0.9158], ["S", "2a", 0.75, 0.25, 0], ["S", "2c", 0.25, 0.25, 0.6512]], "relaxed_in": "r²SCAN", "starting_structure": "a measured one from the Crystallography Open Database"}, "ground_state": {"method": "r²SCAN", "program": "dft", "energy_above_hull_meV_per_atom": 14, "magnetic_order": "antiferromagnetic", "kind_of_order_is_decided_in_this_method": false}, "notes_on_the_results": {"notes": ["By Löwdin's projections, S1's p orbital along the axis of Vzz holds 1.61 electrons, and the two across it 1.59 each on average; S2's p orbital along the axis of Vzz holds 1.60 electrons, and the two across it 1.64 each on average. These counts move charge from anions to cations, so they compare only between sites with like neighbours, and to about 0.03 electron. In our tests an imbalance of under 0.2 electron followed the gradient poorly.", "At Ba and Cr, a coarser mesh of k-points may change the gradient by up to a quarter, or by 0.04 × 10²¹ V/m² where it is small.", "The remaining notes are on the crystal's structure and ground state.", "The crystal's relaxation began in space group Pmmn with 8 atoms in the primitive cell, and ended within 0.03 Å of the higher symmetry of space group P4/nmm.", "The magnetic order is undecided, since the lowest states are too close to rank with confidence.", "The ground state's bands, in r²SCAN, touch or overlap only slightly, and that functional can close a real gap."]}, "run_times": {"this_property": ["r²SCAN single point with electric field gradients, 2 runs (16 atoms, spin-polarised): 32 s (224 k-points) and 70 s (504 k-points) on 16 vCPUs (AMD EPYC).", "r²SCAN single point (16 atoms, 224 k-points, spin-polarised): 45 s on 16 vCPUs (AMD EPYC).", "Together these used 39 vCPU-minutes."]}}